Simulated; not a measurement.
{"step": "CH2OH* → HCHO* + H*", "face": "NiAl(100)", "about": "Part of a network of reactions for the thermal atomic layer deposition of NiAl on itself. The slab was cut from the crystal at rev-vdW-DF2's lattice (a = 2.881 Å), and is 8.6 Å thick, with its lowest 57% of atoms held and Al outermost. In rev-vdW-DF2 its surface energy is 26% above that of the lowest face that was tried, (110), at chemical potentials midway between those of the film's equilibria with its two neighbouring solids. In rev-vdW-DF2's tests of this slab with Cl, CO and an adatom, a finer k-mesh than the energies' moved an energy of adsorption by up to 0.02 eV (1.4%), a wider cell (where the site was the same) by 0.007 eV (0.4%), and more held layers by 0.03 eV (1.9%), where the percentages are of those energies' mean size.", "method": "Plane-wave PAW DFT in our DFT code. rev-vdW-DF2 made the structures and vibrations, from starts that learned potentials proposed, and r²SCAN+rVV10, optB88-vdW and RPBE are single points on those structures. optB88-vdW is close kin to rev-vdW-DF2, so their agreement shows little, and RPBE has no dispersion, so it binds large fragments too weakly. A star marks what is adsorbed. Each fragment is alone in its cell on a clean face, where a film that grows is crowded and rough. Energies are electronic, with no zero-point energy unless they say so. The slab is Al48Ni36, with its lowest 48 atoms held, in a cell of 1.00 nm² by 25 Å, with a dipole correction. Its k-mesh is 2×2 shifted for structures and 3×3 shifted for energies, which are extrapolated from a Gaussian smearing of 0.2 eV. Each energy had a search for lower electronic states. rev-vdW-DF2's also tested for a magnet, and the other methods have spin only where it found one. Wavenumbers are with the slab held still, so by the reduced mass the stretch of a bond to one of its atoms is too low, by up to about half where that atom is much the lighter. Reactants and products are each at their lowest found, and apart, from runs that aren't among those timed here. Atoms count as bonded within 1.22 times the sum of their covalent radii plus 0.1 Å, and hollows of different stacking aren't told apart.", "search": "The learned potential PET-MAD began 18 scans and 40 guesses with the bonds half made, and refined the lowest, which it also tried at 24 other places. Another learned potential climbed from 32 copies of the lowest tops. DFT tried 1 of the lowest paths, and a lower one may exist. Moves between sites and conformers are taken to be faster than the step. One calculator jumped between all these structures, which is the likely cause of any warning on its trajectory's energy.", "known_errors": ["Against 15 barriers of small molecules on Ru, Rh, Ir and NiAl, derived from measurements (three are those of functionals that match molecular beams, one of them RPBE), the mean absolute error was 0.41 eV (46% of the mean size) in rev-vdW-DF2, 0.50 (55%) in r²SCAN+rVV10, 0.35 (39%) in optB88-vdW and 0.16 (18%) in RPBE. On average rev-vdW-DF2 put the 7 from the gas 0.56 eV (77%) too low, the 5 splittings on the surface 0.29 eV (31%) too low and the 3 recombinations 0.28 eV (22%) too high. In rev-vdW-DF2, 29 differences between them of over 0.2 eV (0.87 on average) were 58% off, and 86% had the right sign. So rev-vdW-DF2 missed our pass mark (0.2 eV and 25%, with differences under 50% off and 85% right in sign). RPBE met it. Trends between faces are barely tested. No measured case had a halogen, a precursor or a large ligand, or was on Mo or a silicide.", "A random 162 steps were searched again on PET-MAD alone, about three times as hard and from another seed. In rev-vdW-DF2 its top was over 0.1 eV lower (about 14% of a typical barrier) in 24, and that much higher in 11. Only 10 of the lower ones were converged saddles that lead to the products, and those were at most 0.5 eV lower.", "As a test of the program alone, VASP made r²SCAN+rVV10 single points on the same structures for 1099 steps of smaller fragments without spin. Its barriers differed from our DFT code's by a mean 0.004 eV (0.6% of their mean size), and by at most 0.03."], "outcome": "The top is a saddle that was converged on DFT's forces, with a negative curvature along its mode. DFT relaxations from its two sides gave the structures before and after it. Those could stop at 0.05 eV/Å, so either may be a shelf and no true minimum.", "top_above_the_reactants_eV": {"rev-vdW-DF2": 0.45, "r²SCAN+rVV10": 0.58, "optB88-vdW": 0.44, "RPBE": 0.52, "range": "0.14 eV, 28% of their mean size (0.14 eV without RPBE)"}, "reaction_energy_eV": {"rev-vdW-DF2": -0.94, "r²SCAN+rVV10": -0.92, "optB88-vdW": -1.05, "RPBE": -0.82, "range": "0.23 eV, 25% of their mean size (0.13 eV without RPBE)", "signs": "agree"}, "rates": {"about": "By transition-state theory, at kT/h over the highest in free energy of the top and the two sides, with no tunnelling, diffusion or count of equivalent paths. Where two fragments meet, a constant is per site, and is to be multiplied by both coverages. The adsorbate's atoms vibrate harmonically on a rigid slab, with imaginary modes and those under 50 cm⁻¹ raised to that, which understates the entropy of what is loosely bound.", "°C": [200, 300, 400], "forward": {"rev-vdW-DF2_zero_point_change_to_the_top_eV": -0.19, "rev-vdW-DF2_prefactor_over_the_top_at_300_°C_per_s": "3.5e+12", "log10_rate_constant_per_s": {"rev-vdW-DF2": [9.7, 10.2, 10.6], "r²SCAN+rVV10": [8.3, 9.1, 9.6], "optB88-vdW": [9.8, 10.3, 10.7], "RPBE": [9.0, 9.7, 10.1], "range": [1.5, 1.2, 1.1], "range_without_RPBE": [1.5, 1.2, 1.1]}}, "backward": {"rev-vdW-DF2_zero_point_change_to_the_top_eV": -0.05, "rev-vdW-DF2_prefactor_over_the_top_at_300_°C_per_s": "9.0e+12", "log10_rate_constant_per_s": {"rev-vdW-DF2": [-1.3, 1.2, 3.0], "r²SCAN+rVV10": [-2.5, 0.2, 2.1], "optB88-vdW": [-2.5, 0.3, 2.2], "RPBE": [-0.8, 1.6, 3.3], "range": [1.7, 1.4, 1.2], "range_without_RPBE": [1.2, 1.0, 0.9]}}}, "in_rev-vdW-DF2": {"apart": {"CH2OH*": "C to 1 Al; O to 1 Al", "HCHO*": "C to 1 Al; O to 2 Al", "H*": "H to 1 Al"}, "along_the_path": {"before": {"eV_against_the_top_on_the_structures_mesh": -0.47, "parting_O4–H5_Å": 0.98, "bonded": "C to 1 Al; O to 1 Al"}, "top": {"eV_against_the_top_on_the_structures_mesh": 0.0, "parting_O4–H5_Å": 1.36, "bonded": "C to 1 Al; O to 1 Al; H to 1 Al"}, "after": {"eV_against_the_top_on_the_structures_mesh": -1.09, "parting_O4–H5_Å": 3.19, "bonded": "C to 1 Al; O to 1 Al; H to 1 Al"}}, "at_the_top": {"bonds_to_the_slab_Å": {"C1–Al(s)": [2.04], "O4–Al(s)": [1.84], "H5–Al(s)": [1.89]}, "own_bonds_Å": {"C1–H2": 1.1, "C1–H3": 1.1, "C1–O4": 1.48}, "bader_charge_e": -1.55, "bader_charges_e": {"C1": -0.24, "H2": 0.01, "H3": 0.02, "O4": -1.18, "H5": -0.16}, "work_function_eV": {"clean": 4.22, "with_it": 4.31}, "largest_move_of_a_slab_atom_Å": 0.14, "wavenumbers_cm-1": "1339i 145 211 248 435 499 571 770 859 1039 1152 1180 1381 2916 2969", "structure_Å": "C1 0.00 0.00 1.95; H2 0.90 -0.16 2.57; H3 -0.71 0.60 2.55; O4 -0.63 -1.32 1.76; H5 0.41 -2.17 1.53; Al(s) 0.35 0.81 0.11; Al(s) -1.26 -1.55 0.04; Al(s) 1.21 -3.14 0.12"}}, "run_times": ["a search for a fragment's poses with the learned potential PET-MAD (89 atoms): 220 s on 16 vCPUs (AMD EPYC).", "a search for a step's saddles with the learned potential PET-MAD (89 atoms): 1,969 s on 16 vCPUs (Intel Xeon).", "rev-vdW-DF2 search for a saddle and its ends in our DFT code, with the learned potential PET-MAD choosing the steps (89 atoms): 537 s on 16 vCPUs (AMD EPYC).", "rev-vdW-DF2 relaxation of a slab in our DFT code (84 atoms): 53 s on 16 vCPUs (Intel Xeon).", "rev-vdW-DF2 single point on a slab in our DFT code, with a search for lower electronic states, 3 runs (84 to 89 atoms): 25 to 516 s each on 16 vCPUs (AMD EPYC, Intel Xeon).", "r²SCAN+rVV10 single point on a slab in our DFT code, with a search for lower electronic states, 2 runs (84 to 89 atoms): 214 to 227 s each on 16 vCPUs (Intel Xeon).", "optB88-vdW single point on a slab in our DFT code, with a search for lower electronic states, 2 runs (84 to 89 atoms): 37 to 38 s each on 16 vCPUs (AMD EPYC).", "RPBE single point on a slab in our DFT code, with a search for lower electronic states, 2 runs (84 to 89 atoms): 44 to 58 s each on 16 vCPUs (AMD EPYC, Intel Xeon).", "searches for saddles and their ends with a learned potential, and not DFT (89 atoms): 16 s on one shared H100.", "rev-vdW-DF2 force constants of an adsorbate by finite differences in our DFT code (89 atoms): 1,077 s on 16 vCPUs (Intel Xeon)."]}